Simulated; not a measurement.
{"formula": "BaMg2NiZn", "space_group": "P4/mmm", "property": "relaxed structure and formation energy", "method": {"name": "r²SCAN", "program": "dft", "known_error": "On alloys and other crystals with few anions or none in our tests, it missed measured formation enthalpies by 0.05 eV per atom and volumes by 1.5% on average. Its competing phases and elements may have used any of our builds. Put on one zero, their energies agreed within 0.13 meV per atom in nine of ten, but about one magnetic run in fifty ended in another state."}, "notes": ["A learned potential took the relaxation's first steps, and DFT finished it. No distortion of lower symmetry was looked for, except any that an order of spins or orbitals brings, so the crystal may be unstable against one.", "The hull is built from a list of measured and predicted phases of these elements, in the same method. Most of those were relaxed by a learned potential and then loosely by DFT, which in a few left the potential's cell as it was.", "In our tests the cohesive energies of 22 transition metals missed by 0.4 eV per atom on average, and a compound carries its elements' errors in proportion.", "The states at the Fermi level are averaged over about 0.1 eV.", "Our list of phases has no other structure of this formula, so none was compared."], "caution": "Some of these results are doubtful; see the notes after them.", "values": {"formation_energy_eV_per_atom": -0.081, "energy_above_hull_meV_per_atom": 103, "cohesive_energy_eV_per_atom": 2.4, "band_gap_eV": 0.0, "states_at_fermi_level_per_eV_per_atom": 0.49, "unenhanced_sommerfeld_coefficient_mJ_per_K2_per_mol_of_atoms": 1.15, "density_g_per_cm3": 4.31, "volume_Å3_per_atom": 23.91, "magnetic_order": "ferromagnetic", "kind_of_order_is_decided_in_this_method": true, "net_moment_μB_per_formula_unit": 0.32, "dimensions_of_bonding": 3, "is_polar": false, "nearest_neighbours_Å": {"Ni–Zn": 2.43, "Mg–Ni": 2.48, "Ba–Mg": 3.47}, "neighbours": {"Ba": "8 Mg at 3.47 Å and 4 Zn at 3.51 Å [cuboctahedron]", "Mg": "2 Ni at 2.48 Å (180° apart), 4 Ba at 3.47 Å and 4 Zn at 3.47 Å", "Ni": "2 Zn at 2.43 Å and 4 Mg at 2.48 Å", "Zn": "2 Ni at 2.43 Å (180° apart), 8 Mg at 3.47 Å and 4 Ba at 3.51 Å"}, "shortest_distances_of_other_pairs_Å": {"Mg–Mg": 3.51}, "lowest_mixture_of_other_formulas": [{"formula": "MgNiZn", "space_group": "Imma", "share_of_atoms": 0.6, "formation_energy_eV_per_atom": -0.257, "structure_is_by_analogy": true}, {"formula": "BaMg2", "space_group": "P6_3/mmc", "share_of_atoms": 0.3, "formation_energy_eV_per_atom": -0.097, "structure_is_from": "the Materials Project"}, {"formula": "Ba", "share_of_atoms": 0.1}], "energy_above_that_mixture_meV_per_atom": 103}, "structure": {"cell": {"a": 4.964, "c": 4.852}, "sites": [["Ba", "1a", 0, 0, 0], ["Mg", "2e", 0, 0.5, 0.5], ["Ni", "1d", 0.5, 0.5, 0.5], ["Zn", "1c", 0.5, 0.5, 0]], "relaxed_in": "r²SCAN", "before_relaxation": {"source": "a calculated one from the Alexandria database", "space_group": "P4/mmm", "cell": {"a": 5, "c": 4.91}, "sites": [["Ba", "1a", 0, 0, 0], ["Mg", "2e", 0, 0.5, 0.5], ["Ni", "1d", 0.5, 0.5, 0.5], ["Zn", "1c", 0.5, 0.5, 0]]}}, "notes_on_the_results": {"notes": ["The formation energy is relative to bcc Ba, hcp Mg, ferromagnetic fcc Ni and hcp Zn.", "DFT often gives a metal weak moments that the real one lacks, so this one's may not be real."]}, "run_times": {"relaxation_and_ground_state": ["The learned potential PET-OMat, first guess at the structure, which DFT may not use (5 atoms): 6 s on 4 vCPUs (AMD EPYC).", "r²SCAN single point, 11 runs: from 6 s (5 atoms, 250 k-points, light settings) to 36 s (5 atoms, 686 k-points, spin-polarised) on 4 vCPUs, summing to 2.7 min.", "r²SCAN relaxation (5 atoms, 320 k-points, spin-polarised, 5 steps): 33 s on 4 vCPUs (Intel Xeon).", "r²SCAN single point with band energies (5 atoms, 686 k-points, bands at 186 k-points, spin-polarised): 10 s on 16 vCPUs (AMD EPYC).", "Together these used 16 vCPU-minutes."]}}